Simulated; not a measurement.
{"formula": "VMoO5", "space_group": "Cm", "property": "orbital make-up of the electronic states", "method": {"name": "r²SCAN+U (U = 1 eV on V and 2.7 eV on Mo), with Löwdin's projections of the states", "program": "our DFT code", "known_error": "In our tests on eleven compounds of Cr to Ni, VASP's U, which acts on other orbitals than our DFT code's, gave the d states 1 to 9 points more of the valence edge, in one made the lowest empty state another band's, and moved the d states' centre up by up to 0.4 eV and the anion's p down by up to 0.6 in the five where those were compared, while another choice of orbitals often changes a share by 10 to 60% of itself."}, "notes": ["Our DFT code projects the states on free atoms' orbitals, made orthogonal by Löwdin's method, and our own script averages over energy, so counts and shares are approximate.", "A shell's centre is the mean energy of the middle 80% of its filled states, over all its element's atoms, and its marks are the means around their 10% and 90% points. Its count includes its share of the bonds, so a formally empty shell has one too.", "What a shell has below the lowest energy that is counted, as in the 2s bands of N, O and F, is left out, so its count can be short.", "Energies are from the valence-band top, and states are counted down to −12 eV. A shell may have gaps between its marks, so its centre is a mean and needn't be a level. Weight in a distant band can pull a mark far out, and the centre too.", "The U lowers the filled states of the shell that it acts on and raises the empty ones, so these figures depend on its size.", "The shares of the highest filled and the lowest empty state are means over any states that are degenerate with them. Those within 0.3 eV can differ, since a flatter band nearby can outweigh that state.", "The rest of the states lies in shells that aren't named, such as most elements' outer s, or in no orbital, as between the atoms. Most metals' empty p shells aren't projected on, so their neighbours' counts and shares take in part of that weight.", "The remaining notes are on the crystal's structure and ground state.", "r²SCAN+U can choose the wrong magnetic order, or give one to a crystal that really has none.", "A U can give moments to a compound with one d electron that really has none, as it does the metal SrVO₃, and VO₂, whose ions really pair."], "caution": "The crystal's structure or ground state is in some doubt; see the notes after the results.", "values": {"filled_shells": {"V 3d": {"electrons_per_atom": 3.0, "centre_eV": -3.5, "lower_mark_eV": -6.2, "upper_mark_eV": -0.1}, "Mo 4d": {"electrons_per_atom": 3.3, "centre_eV": -5.84, "lower_mark_eV": -7.3, "upper_mark_eV": -3.2}, "O 2p": {"electrons_per_atom": 4.7, "centre_eV": -4.05, "lower_mark_eV": -6.5, "upper_mark_eV": -2.2}}, "shares_within_0.3_eV_of_the_valence_band_top_percent": {"V 3d": 65, "O 2p": 22, "Mo 4d": 11, "the rest": 1}, "shares_within_0.3_eV_of_the_conduction_band_bottom_percent": {"Mo 4d": 57, "O 2p": 27, "V 3d": 12, "the rest": 5}, "shares_of_the_highest_filled_state_percent": {"V 3d": 65, "O 2p": 28, "Mo 4d": 6, "the rest": 1}, "shares_of_the_lowest_empty_state_percent": {"Mo 4d": 57, "O 2p": 33, "V 3d": 9, "the rest": 1}}, "structure": {"cell": {"a": 9.396, "b": 3.748, "c": 6.48, "beta": 131.94}, "sites": [["V", "2a", 0, 0, 0], ["Mo", "2a", 0.1272, 0, 0.675], ["O", "2a", 0.0494, 0, 0.3445], ["O", "2a", 0.2147, 0, 0.1134], ["O", "2a", 0.4149, 0, 0.9339], ["O", "2a", 0.6853, 0, 0.7521], ["O", "2a", 0.916, 0, 0.619]], "relaxed_in": "r²SCAN+U (U = 1 eV on V and 2.7 eV on Mo)", "starting_structure": "a calculated one from the Materials Project"}, "ground_state": {"method": "r²SCAN+U", "program": "our DFT code", "energy_above_hull_meV_per_atom": 64, "magnetic_order": "antiferromagnetic"}, "notes_on_the_results": {"notes": ["The remaining notes are on the crystal's structure and ground state.", "The crystal lies 64 meV per atom above another structure of this formula, one from our own calculations in space group P4/n.", "Another structure of this formula, one from the Materials Project in space group P4/n, lies 45 meV per atom below the crystal.", "The electrons with a U may settle in several states, and this is the lowest that a search found in this cell."]}, "run_times": {"this_property": ["Our DFT code, r²SCAN+U single point with density of states (14 atoms, 120 k-points, 1,296-point k-mesh for the density of states, spin-polarised): 98 s on 16 vCPUs (AMD EPYC)."]}}